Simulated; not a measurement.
{"formula": "FrAmTe2", "space_group": "R-3m", "property": "electric field gradients and quadrupole couplings", "method": {"name": "r²SCAN+rVV10", "program": "dft", "known_error": "In our tests on 74 crystals, none a known magnet or with a U, 83 quadrupole couplings lay typically 10% from the measured ones, but small ones can be far off, and in four salts with nearly degenerate d orbitals Fe's Mössbauer splittings were mostly 1.6 to 3 times too large."}, "notes": ["The gradients are for atoms at rest. Vzz is the tensor's principal value of largest size.", "Spin–orbit coupling is left out, which can move the gradients at and beside Am and Te. In our tests it moved some heavy elements' by next to nothing, and Bi's in Bi₂Se₃ by over half.", "We haven't compared a gradient at Fr with measurement, so the known error doesn't cover it.", "The gradients are those of the magnetic state, whose order, uneven filling of the orbitals or slight distortion can give a site a gradient or an asymmetry that the structure's symmetry forbids. Where it makes a site's atoms differ, the largest is given.", "The remaining notes are on the crystal's structure and ground state.", "Nearly all the compounds of Am and Fr from which the hull is built are copies of like elements' compounds, so a missing competing phase is likelier than usual.", "A partly filled 5f shell has several states in r²SCAN, and a calculation can end in one that is up to 0.1 eV per atom above the lowest, with another gap and another ranking of the magnetic orders. In our tests, r²SCAN's volumes for metals with moments on americium ran from 4 to 15% too large. In our tests against measurement, r²SCAN bound trivalent americium too weakly, by about 0.8 eV for each Am atom, and tetravalent by 0.4. So it can make americium divalent where it really isn't.", "The ground state's moments on americium are the spins alone, without the orbital moments that spin–orbit coupling brings. In trivalent americium, the usual kind, the orbital moment cancels the spin, so americium may really have no moment.", "DFT can miss strong correlation in the 5f bands of americium, so the real states at the Fermi level may be quite different.", "r²SCAN+rVV10 can give a metal moments that are too large, or that the real one lacks, and can choose the wrong order."], "caution": "Some of these results are doubtful; see the notes after them.", "values": {"sites": {"Fr": {"Vzz_1e21_V_per_m2": -25.2, "asymmetry": 0.0, "Vzz_axis": "along c"}, "Am": {"Vzz_1e21_V_per_m2": null}, "Te": {"Vzz_1e21_V_per_m2": 2.66, "asymmetry": 0.0}}}, "structure": {"cell": {"a": 4.652, "c": 26.778}, "sites": [["Fr", "3a", 0, 0, 0], ["Am", "3b", 0, 0, 0.5], ["Te", "6c", 0, 0, 0.2289]], "relaxed_in": "r²SCAN+rVV10", "starting_structure": "a guess, made by putting other elements into another crystal's structure, with its cell estimated from like compounds, by learned potentials and a fit to DFT's volumes"}, "ground_state": {"method": "r²SCAN+rVV10", "program": "dft", "energy_above_hull_meV_per_atom": 14, "magnetic_order": "ferromagnetic", "kind_of_order_is_decided_in_this_method": false}, "notes_on_the_results": {"notes": ["In 10²¹ V/m², Vzz comes out as +6.79 (asymmetry 0.00) at Am. That isn't given as a value, since the f shell may be partly filled, and this calculation can't be relied on for which of its orbitals are filled.", "At Te, a coarser mesh of k-points may change the gradient by up to a quarter, or by 0.04 × 10²¹ V/m² where it is small.", "The remaining notes are on the crystal's structure and ground state.", "The magnetic order is undecided, since the lowest states are too close to rank with confidence."]}, "run_times": {"this_property": ["r²SCAN+rVV10 single point with electric field gradients, 2 runs (4 atoms, spin-polarised): 67 s (2,700 k-points) and 2.6 min (6,250 k-points) on 16 vCPUs (Intel Xeon)."]}}